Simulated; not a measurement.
{"formula": "KPuTe4", "space_group": "P4/nbm", "property": "band gap", "method": {"name": "HSE06, without phonons or spin–orbit coupling", "program": "dft", "known_error": "We have no test on such magnets, and in our tests on four magnetic dioxides of actinides HSE06 missed the measured gap by 0.3 eV on average."}, "notes": ["Whether the gap is direct is judged in the zone of the magnetic cell, which is twice as large as the crystal's primitive cell and folds its bands.", "Spin–orbit coupling, which is left out, splits a partly filled f shell, and may change this gap markedly.", "The remaining notes are on the crystal's structure and ground state.", "A partly filled 5f shell has several states in r²SCAN, and a calculation can end in one that is up to 0.1 eV per atom above the lowest, with another gap and another ranking of the magnetic orders.", "r²SCAN+rVV10 can choose the wrong magnetic order, or give one to a crystal that really has none."], "caution": "The crystal's structure or ground state is in some doubt; see the notes after the results.", "structure": {"origin_choice": 2, "cell": {"a": 6.883, "c": 8.682}, "sites": [["K", "2a", 0.25, 0.25, 0], ["Pu", "2b", 0.25, 0.25, 0.5], ["Te", "8m", 0.1067, 0.8933, 0.2835]], "relaxed_in": "r²SCAN+rVV10", "starting_structure": "a calculated one from the Alexandria database"}, "values": {"band_gap_eV": 1.16, "gap_type": "direct", "least_direct_gap_eV": 1.16, "band_gap_with_spin_orbit_eV": null}, "ground_state": {"method": "r²SCAN+rVV10", "program": "dft", "energy_above_hull_meV_per_atom": 0, "band_gap_eV": 0.52, "band_gap_with_spin_orbit_eV": 0.42, "magnetic_order": "antiferromagnetic"}, "notes_on_the_results": {"notes": ["HSE06 with spin–orbit coupling isn't set up here for magnets. The change that the coupling makes in r²SCAN+rVV10 would leave a gap of 1.06 eV, but what it does to this partly filled shell there needn't hold in HSE06.", "The remaining notes are on the crystal's structure and ground state.", "The ground state's moments on plutonium are the spins alone, without the orbital moments that spin–orbit coupling brings. The real moments on plutonium, and their order, may be quite different, or they may vanish.", "The ground state's band edges weren't searched for again with spin–orbit coupling, so its gap with that may be too wide."]}, "run_times": {"this_property": ["HSE06 single point with band energies, 2 runs (24 atoms, 12 k-points, bands at 4 k-points, spin-polarised): 17 to 74 min each on 32 vCPUs (Intel Xeon).", "PBEsol+U single point, 2 runs (24 atoms, 9 k-points, spin-polarised): 53 s to 2.9 min each on 4 vCPUs (Intel Xeon).", "PBEsol+U search for the lowest filling of the orbitals (24 atoms, 9 k-points, spin-polarised, light settings): 5.5 min on 16 vCPUs (Intel Xeon).", "Together these used 50 vCPU-hours."]}}